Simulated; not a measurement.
{"formula": "Ga3VO7", "space_group": "R3m", "property": "Raman spectrum", "method": {"name": "harmonic modes at Γ, from force constants, Born charges and Raman tensors by perturbation theory in r²SCAN, with Placzek's formula for a powder's areas at 532 nm and 300 K, off resonance", "program": "The DFT code, with our own scripts for the modes, their symmetries and their areas", "known_error": "In our tests on 40 insulators, half of 110 measured Raman lines were met within 1.4%, and nine in ten within 7%; the line of largest area was the one that is measured strongest in 8 of 10 crystals (whose spectra we took from memory), and no efficiency was set against a measured one."}, "notes": ["Strongest means of largest area. Widths aren't calculated, and a narrow line may stand taller.", "Only a few kinds of bond are examined in naming a mode's motion, so it may also stretch others.", "Stability away from Γ wasn't calculated.", "The remaining notes are on the crystal's structure and ground state.", "In our tests on thirteen oxides of pentavalent V, the gap in r²SCAN was from 13% narrower than the measured one to 30% wider, and more often wider."], "caution": "Some of these results are doubtful; see the notes after them.", "values": {"lines_allowed_by_symmetry": 17, "strongest_line_cm-1": 1014, "strongest_line_percent_of_area": 26, "strongest_line_efficiency_1e-9_per_cm_per_sr": 140, "total_efficiency_1e-9_per_cm_per_sr": 540, "lines": [{"frequency_cm-1": 109, "symmetry": "E", "area_percent_of_strongest": 6, "kinetic_energy_and_motion": "O 60%, Ga 21%, V 19%"}, {"frequency_cm-1": 169, "symmetry": "E", "area_percent_of_strongest": 26, "kinetic_energy_and_motion": "Ga 71%, O 27%"}, {"frequency_cm-1": 209, "symmetry": "A1", "area_percent_of_strongest": 40, "kinetic_energy_and_motion": "Ga 71%, O 17%"}, {"frequency_cm-1": 238, "symmetry": "E", "area_percent_of_strongest": 9, "kinetic_energy_and_motion": "O 77%, Ga 23%"}, {"frequency_cm-1": 292, "symmetry": "A1", "area_percent_of_strongest": 4, "kinetic_energy_and_motion": "O 83%, V 15%"}, {"frequency_cm-1": 311, "symmetry": "E", "area_percent_of_strongest": 3, "kinetic_energy_and_motion": "Ga 83%"}, {"frequency_cm-1": 339, "symmetry": "E", "area_percent_of_strongest": 69, "kinetic_energy_and_motion": "O 93%"}, {"frequency_cm-1": 362, "symmetry": "E", "area_percent_of_strongest": 17, "kinetic_energy_and_motion": "O 91%"}, {"frequency_cm-1": 370, "symmetry": "A1", "area_percent_of_strongest": 25, "kinetic_energy_and_motion": "O 73%, Ga 27%"}, {"frequency_cm-1": 383, "symmetry": "A1", "area_percent_of_strongest": 24, "kinetic_energy_and_motion": "O 38%, Ga 35%, V 27%"}, {"frequency_cm-1": 424, "symmetry": "E", "area_percent_of_strongest": 6, "kinetic_energy_and_motion": "O 45%, V 29%, Ga 26%"}, {"frequency_cm-1": 520, "symmetry": "E", "area_percent_of_strongest": "<1", "kinetic_energy_and_motion": "O 88%"}, {"frequency_cm-1": 573, "symmetry": "A1", "area_percent_of_strongest": 5, "kinetic_energy_and_motion": "O 79%"}, {"frequency_cm-1": 652, "symmetry": "E", "area_percent_of_strongest": 14, "kinetic_energy_and_motion": "O 98%"}, {"frequency_cm-1": 803, "symmetry": "A1", "area_percent_of_strongest": 3, "kinetic_energy_and_motion": "O 83%, V 16%; stretches V–O"}, {"frequency_cm-1": 957, "symmetry": "E", "area_percent_of_strongest": 27, "kinetic_energy_and_motion": "O 76%, V 24%; stretches V–O"}, {"frequency_cm-1": 1014, "symmetry": "A1", "area_percent_of_strongest": 100, "kinetic_energy_and_motion": "O 96%; stretches V–O"}], "optical_modes_by_where_symmetry_allows_them": {"Raman and infrared": "7A1 + 10E", "neither Raman nor infrared": "3A2"}, "mean_electronic_permittivity": 3.88}, "structure": {"cell": {"a": 8.074, "c": 6.941}, "sites": [["Ga", "9b", 0.1253, 0.8747, 0], ["V", "3a", 0, 0, 0.594], ["O", "3a", 0, 0, 0.8521], ["O", "9b", 0.2031, 0.7969, 0.774], ["O", "9b", 0.2201, 0.7799, 0.1869]], "relaxed_in": "r²SCAN", "starting_structure": "a calculated one, made by putting other elements into a structure from the Materials Project or the Crystallography Open Database and relaxing it with the learned potential PET-OMat"}, "ground_state": {"method": "r²SCAN", "program": "dft", "energy_above_hull_meV_per_atom": 22, "magnetic_order": "none"}, "notes_on_the_results": {"notes": ["The line at 339 cm⁻¹ is 69% as strong as the strongest, so the calculation's error could make them change places.", "In the vibration at 1014 cm⁻¹, with the largest move of an atom taken as 0.1 Å, the first-order changes of length include +0.01 to +0.10 Å for V–O (1.66 to 1.79 Å long, and changing most at 1.66) and −0.10 to 0.00 Å for Ga–O (1.86 to 2.03 Å long, and changing most at 1.86).", "Polar modes are given at their transverse frequencies, with only the Raman area that is scattered within about 15 cm⁻¹ of those. Their longitudinal and oblique waves scatter at other frequencies, up to 1042 cm⁻¹, and are left out of the lines, the total and the shares."]}, "run_times": {"this_property": ["r²SCAN DFPT Γ-point phonons, permittivity and Born charges with their ground state (11 atoms, 100 k-points, further k-points of its own for the field's response): 16 s on 16 vCPUs (AMD EPYC).", "r²SCAN DFPT Raman tensors and χ⁽²⁾ with their ground state (11 atoms, 3×3×3 k-mesh, 4×4×4 k-mesh for the density and further k-points of its own for the field's response): 40 s on 16 vCPUs (AMD EPYC).", "Together these used 15 vCPU-minutes."]}}